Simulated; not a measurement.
{"formula": "La2AgTe4", "space_group": "P2_1/m", "property": "plasma frequency and Fermi velocity", "method": {"name": "r²SCAN+rVV10", "program": "The DFT code and BoltzTraP2 26.3.1", "known_error": "In our tests on 28 metals, its plasma frequencies missed the measured ones by 13% in the median and were mostly too high, most of all in the magnets Fe and FeSn, at 1.7 and 2.6 times the measured."}, "notes": ["BoltzTraP2 interpolated the bands from 352 irreducible k-points. The sums over the Fermi surface are at 300 K, without spin–orbit coupling. The plasma frequency is Drude's, unscreened. All electrons are taken to have one mean free path λ, which isn't calculated. Correlations that make electrons heavier are left out."], "caution": "Some of these results are doubtful; see the notes after them.", "values": {"plasma_frequency_eV": 3.1, "rms_fermi_velocity_1e5_m_per_s": 10.4, "resistivity_times_mean_free_path_1e-16_ohm_m2": 57.2, "lowest_plasma_frequency_eV": 0.68, "highest_plasma_frequency_eV": 5.27, "resistivity_times_mean_free_path_along_best_axis_1e-16_ohm_m2": 21.2, "resistivity_times_mean_free_path_along_worst_axis_1e-16_ohm_m2": 443}, "structure": {"cell": {"a": 7.813, "b": 6.455, "c": 9.077, "beta": 106.76}, "sites": [["Ag", "2e", 0.2275, 0.25, 0.18], ["La", "2e", 0.7508, 0.25, 0.563], ["La", "2e", 0.7702, 0.25, 0.0683], ["Te", "2e", 0.0647, 0.25, 0.8758], ["Te", "2e", 0.0704, 0.25, 0.4073], ["Te", "4f", 0.477, 0.0104, 0.7476]], "relaxed_in": "r²SCAN+rVV10", "starting_structure": "a calculated one from the Alexandria database"}, "ground_state": {"method": "r²SCAN+rVV10", "program": "dft", "energy_above_hull_meV_per_atom": 69, "magnetic_order": "none"}, "notes_on_the_results": {"notes": ["The plasma frequency is 5.27 eV along b, 0.80 along c and 0.68 normal to the bc plane, with a root mean square of 3.10. On their own k-mesh, these sums have 0.11 states per eV and atom at the Fermi level.", "The resistivity times λ is 21.2 × 10⁻¹⁶ Ω m² along b, 345 along c and 443 normal to the bc plane, with a harmonic mean of 57.2.", "Its free electrons move almost only along one direction. Such a metal often opens a gap by a Peierls distortion, which needs a larger cell or less symmetry than the relaxation allows."]}, "run_times": {"this_property": ["r²SCAN+rVV10 single point with band energies, 5 runs (14 atoms, 100 k-points): from 14 s (bands at 144 k-points) to 72 s (bands at 352 k-points) on 16 vCPUs, summing to 3.9 min.", "BoltzTraP2, band interpolation and Boltzmann transport, 3 runs (14 atoms, 3 bands): from 2 s (55 irreducible k-points) to 3 s (352 irreducible k-points) on 4 vCPUs (AMD EPYC), summing to 7 s.", "Together these used 63 vCPU-minutes."]}}